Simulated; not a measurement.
{"title": "A matched pair for the selective deposition of Mo: MoCl₅, with SiMe₃(NMe₂) as the inhibitor, on H-covered Co and on SiO₂", "precursor": "MoCl₅ [molybdenum pentachloride]", "inhibitor": "SiMe₃(NMe₂) [(dimethylamino)trimethylsilane]", "co-reactant": "H₂ [hydrogen]", "series": ["Selective deposition: MoCl₅ [molybdenum pentachloride], after SiMe₃(NMe₂) [(dimethylamino)trimethylsilane], on two surfaces. The first is each member in turn, and the second is amorphous SiO₂ with 4.1 OH per nm²"], "method": "Plane-wave PAW DFT, on periodic slabs. Learned potentials quenched any glass and proposed the poses and paths, and r²SCAN+rVV10 refined the lowest, so it gives the structures, bond lengths and charges. The other functionals' energies are single points on those structures, with hybrids only where the slab has a gap. A lower pose or path may exist, and only a few sorts of first reaction were searched. On a layer those were up to three sorts at what is left of the surface, and one attack on the inhibitor.", "known_errors": "Such calculations failed our test of whether they predict a measured selectivity. A kinetic rule, which we fixed beforehand, turned their energies into a call of growth on one surface, on the other, or with no selectivity. It was right for 22 of 50 published cases (44%), where always saying “no selectivity” is right for 25. Of the 25 selective cases it got 6 and had 3 backwards, and it called 9 of the other 25 selective. Where all the functionals agreed it was right for 19 of 38. On 24 further cases it got 11, as does that same guess. This tests the slabs, the energies and that rule together, and says nothing of any one energy's accuracy. The simpler comparisons of rates that are given here weren't tested themselves, and neither they nor the methods' agreement should be read as a forecast of whether or where a film grows. Each surface is one small, ideal patch, which is taken to stay as it is. A rate is that of the most reactive site that was found, however scarce, so a face with few such sites can seem as reactive as one with many. Steps, grain boundaries, dirt, later reactions, the precursor's decomposition in the gas and the growth of nuclei are left out, so a ratio of first steps' rates isn't a film's selectivity. This method's transition states missed our check against measurements: r²SCAN+rVV10 put 18 of 19, mostly of small molecules on silicon and metals, lower against the gas than experiments do, and was off by 0.38 eV on average (76% of their mean size, or 3.7 decades in a rate at 250 °C), and rev-vdW-DF2 by 0.30 eV (59%). A second check judged r²SCAN+rVV10's mean errors by pass marks that we fixed beforehand. Its measurements are mostly of small molecules, and its desorptions mostly of weakly bound ones, near 200 K. The 55 free-energy barriers to desorption from metals were 22% off, mostly too high, which passes, but is no better than guessing one value for all (rev-vdW-DF2 was 30% off, mostly too low, and misses). Without Au and Ag r²SCAN+rVV10's error is 32%, which would miss. The 31 on bare oxides and graphite were 18% off, which passes (rev-vdW-DF2 was 29% off, and misses). The 20 prefactors of desorption were 1.5 decades off, mostly too high, which only just passes, but is no better than guessing one value for all. The 16 free-energy barriers to a first reaction on metals were 26% off, mostly too low, which misses (rev-vdW-DF2 was 26% off, mostly too low, and misses). The 14 free-energy barriers to a layer's decomposition on metals were 51% off, mostly too high, which misses, and is no better than guessing one value for all (rev-vdW-DF2 was 50% off, and misses). The worst was four times too high, in a perfect layer that left its fragments no free site, and 3 more layers gave no value. The 10 chances that a precursor reacts at a collision were 4.2 decades off, too high in 8, which misses, and is no better than guessing one value for all (rev-vdW-DF2 was 4.0 decades off, too high in 8, and misses). About half of those references are our estimates from the dose that saturates a face, whereas the calculation is for its best site. The 12 chances that H₂ or CH₄ reacts at a collision with a metal were 1.6 decades off, too high in 12, which passes (rev-vdW-DF2 was 1.0 decades off, too high in 10, and passes). The 43 full layers' densities were 27% off, which misses. On metals the outcome was right for 42 of 43 molecules that react on heating, and 18 of 27 that leave whole, which misses. Another 5 of its slowest cases hadn't ended. No rate was checked for a precursor of Mo, Ru or Hf, on a native oxide, or for any precursor on a layer. The SiO₂ slab isn't in its lowest form. The values here count from the slab as it was prepared, unless they say otherwise.", "definitions": "Energies are electronic ones, in eV, with no zero-point term. A binding energy, a top and a reaction energy count from the surface and the molecule apart, and are negative where they lie lower. A reaction's top is its highest saddle, or what stands in for one, and its products may lie higher still. Its barrier is that top above the whole molecule's bound state, as it's given. No barrier was searched between that state and the gas or a path's start, so the desorption barrier is taken as the binding's size. A reaction's values are those of the site where its path was followed, and its product may lie lower at another. A table of the fastest reaction's rates takes each method's own fastest at each temperature. But on a layer each reaction's way in from the gas was followed too, and gives the top where it's the harder step. A layer's loss counts from the intact layer, with any co-reactant apart. It's that of one of the better-held molecules, so a weaker one may go sooner, and the last ones later. A method that has no value for it is given r²SCAN+rVV10's in the fates. Those and the uptakes are a freshly dosed layer's, before any co-reactant. A star marks what is bound to the surface, and ·H a molecule or ligand that has taken up a hydrogen.", "rates": {"about": "Rates are by transition-state theory, from each named method's energies on r²SCAN+rVV10's structures, with a value for each temperature. The spread is the range of the methods' logarithms. rev-vdW-DF2 and optB88-vdW are close kin, so their agreement shows little. Gases are ideal, with their translation, rigid rotation, symmetry number and spin. Calculated vibrations are r²SCAN+rVV10's harmonic ones, of the whole molecule and of the surface's light atoms that it engages. A small imaginary one counts as real, and any under 50 cm⁻¹ is raised to that. Vibrations from the clean face are r²SCAN+rVV10's harmonic ones for the same sort of state without the inhibitor, so they leave out any entropy that crowding takes. Estimated vibrations come from a rule of ours, which turns a gas's rigid motions into soft vibrations and is fitted to calculated ones, so their prefactors are only typical ones. On 919 calculated states, most of them outside that fit, it misses the free energy's thermal part by 12% on average (about 13-fold in a rate at 280 °C), and by far more with bulky ligands, so it's shifted to match a like calculated state where there is one. Every site is taken to cover 0.2 nm², to match the calculated one, to ignore its neighbours and to trap each molecule that strikes it while it's empty. Desorption follows from that by detailed balance. “At once” marks a constant over kT/h, about 10¹³ s⁻¹, where this theory fails and no spread is given. A reaction's rate is how fast an unreacted site is converted for good, if that were its only reaction. A product can fall back until its by-product leaves, or until a further step uses it up, which is assumed to take a second. Only the time that a site spends unreacted is counted, so a rate can exceed that step's. A layer's group that leaves as a molecule counts as lost only once it's in the gas. An H atom that splits off an arriving molecule on a metal is assumed not to return. The rate includes the wait for a molecule, so it can't exceed the collisions, and methods that all reach that limit may still differ on the barrier. Tunnelling, other conformers and a weakly bound molecule's free gliding are left out, so the spread isn't the whole error. These are single steps on an ideal face, and not rates of growth.", "celsius": [250, 400, 550], "pressures_Pa": {"precursor": 10, "inhibitor": 100, "co-reactant": 100}}, "surfaces": {"H-covered Co": {"is": "Co(0001), with a full layer of H in fcc hollows", "work_function_eV": {"r²SCAN+rVV10": 4.83}}, "SiO₂": {"is": "amorphous SiO₂ with 4.1 OH per nm²", "note": "This is one patch of 1.5 nm² of one glass, whose sites differ from each other and from other patches'. It has strained small rings, and hollows about 5 Å deep.", "slab's_band_edges_from_the_vacuum_eV": {"r²SCAN+rVV10": {"highest_filled": -8.15, "lowest_empty": -1.93}, "HSE06-D3(BJ)": {"highest_filled": -9.09, "lowest_empty": -1.75}}}}, "precursor_on_the_clean_surfaces": {"H-covered Co": {"cell": "0.84 nm², 80 atoms before the gas, 3×3 k-points and 510 eV", "doubts": ["A ligand's leaving with one of the face's H wasn't among the sorts that were searched, and its top might be lower.", "Some of these results are doubtful; see the notes after them."], "whole_molecule": {"held_by": "3 bonds between its Cl and the face's Co", "shortest_distances_Å": {"its Cl to the face's Co": 2.46}, "its_most_stretched_bond": "Mo–Cl, by 21%", "bader_charge_of_the_bound_molecule_e": -0.62, "binding_energy_eV": {"r²SCAN+rVV10": -0.93, "rev-vdW-DF2": -0.37, "optB88-vdW": -0.46, "spread": "0.56 eV (60%)"}, "vibrations": "calculated", "desorption": {"log10_prefactor_per_second_at_400_C": 16.7, "log10_rate_constant_per_second": {"r²SCAN+rVV10": [9.0, 10.7, 11.8], "rev-vdW-DF2": ["at once", "at once", "at once"], "optB88-vdW": ["at once", "at once", "at once"]}}}, "fastest_reaction_by_r²SCAN+rVV10_at_400_C": {"equation": "MoCl₅ → MoCl₄* + Cl*", "doubts": ["Some of these results are doubtful; see the notes after them."], "sort": "scission of its Mo–Cl bond", "lengths_at_its_top_Å": {"Mo–Cl, parting": 4.01}, "bader_charge_of_the_gas's_atoms_at_its_end_e": -0.54, "top_eV": {"r²SCAN+rVV10": -0.2, "rev-vdW-DF2": 0.22, "optB88-vdW": 0.02, "spread": "0.42 eV (210%)"}, "vibrations": "calculated", "log10_prefactor_per_second_at_400_C": 13.4, "notes_on_the_results": {"doubts": ["By r²SCAN+rVV10 at 400 °C its product mostly falls back, so its rate rests on the assumed further step, and would be higher if that is quicker, as when its parts move apart on the metal or one of them desorbs.", "Its saddle is very loose, or another motion's.", "Its product is a neutral MoCl₄ with no bond to the face, which could desorb. That wasn't calculated, so its rate isn't that of anything's staying, and leaves out any escape before that product falls back."]}}, "notes_on_the_results": {"doubts": ["The bound molecule has a bond far longer than in the gas (Mo–Cl, by 21%), so it's only loosely called whole.", "The single point of the bound molecule has a force of 0.09 eV/Å, where the run that made its structure had 0.01."]}}, "SiO₂": {"cell": "1.45 nm², 101 atoms before the gas, 1×1 k-points and 540 eV", "whole_molecule": {"held_by": "1 bond between its Mo and the face's O and 1 hydrogen bond between its Cl and the face's H", "shortest_distances_Å": {"its Mo to the face's O": 2.28, "its Cl to the face's H": 2.11}, "bader_charge_of_the_bound_molecule_e": -0.04, "binding_energy_eV": {"r²SCAN+rVV10": -1.08, "rev-vdW-DF2": -0.9, "optB88-vdW": -1.18, "HSE06-D3(BJ)": -1.15, "spread": "0.28 eV (26%)"}, "vibrations": "calculated", "desorption": {"log10_prefactor_per_second_at_400_C": 17.6, "log10_rate_constant_per_second": {"r²SCAN+rVV10": [8.3, 10.4, 11.7], "rev-vdW-DF2": [10.0, 11.7, 12.8], "optB88-vdW": [7.4, 9.7, 11.1], "HSE06-D3(BJ)": [7.6, 9.9, 11.3], "spread": [2.6, 2.0, 1.7]}}}, "fastest_reaction_by_r²SCAN+rVV10_at_400_C": {"equation": "O–H* + MoCl₅ → O–MoCl₄* + HCl", "doubts": ["Some of these results are doubtful; see the notes after them."], "sort": "exchange of its Cl with the face's O–H", "lengths_at_its_top_Å": {"O–H, parting": 1.83, "H–Cl, forming": 1.31, "Mo–O, forming": 1.96}, "top_eV": {"r²SCAN+rVV10": -0.41, "rev-vdW-DF2": -0.31, "optB88-vdW": -0.62, "HSE06-D3(BJ)": -0.51, "spread": "0.31 eV (76%)"}, "reaction_energy_with_the_by_product_in_the_gas_eV": {"r²SCAN+rVV10": -0.2, "rev-vdW-DF2": -0.15, "optB88-vdW": -0.4, "HSE06-D3(BJ)": -0.35, "spread": "0.25 eV (125%)"}, "the_same_with_the_product_settled_to_a_lower_form_which_the_rates_do_not_use_eV": {"r²SCAN+rVV10": -0.67, "rev-vdW-DF2": -0.5, "optB88-vdW": -0.65, "HSE06-D3(BJ)": -0.72, "spread": "0.22 eV (33%)"}, "desorption_barrier_of_the_by_product_eV": {"r²SCAN+rVV10": 0.34, "rev-vdW-DF2": 0.31, "optB88-vdW": 0.4, "HSE06-D3(BJ)": 0.37, "spread": "0.09 eV (26%)"}, "vibrations": "calculated", "log10_prefactor_per_second_at_400_C": 13.3, "notes_on_the_results": {"doubts": ["Another proposed path, which might be lower, came to nothing in DFT."]}}, "other_reactions": [{"equation": "MoCl₅ → MoCl₄* + Cl*", "no_result": "DFT followed it, but its top, its product or its rate was unsound, so its values are left out. As calculated it wasn't clearly faster than those that are given, though it might be."}]}}, "inhibitor_on_the_clean_surfaces": {"H-covered Co": {"cell": "0.84 nm², 80 atoms before the gas, 3×3 k-points and 510 eV", "doubts": ["A ligand's leaving with one of the face's H wasn't among the sorts that were searched, and its top might be lower."], "whole_molecule": {"held_by": "no bond or hydrogen bond, going by distances", "shortest_distances_Å": {"its H to the face's Co": 2.96}, "bader_charge_of_the_bound_molecule_e": 0.02, "binding_energy_eV": {"r²SCAN+rVV10": -0.64, "rev-vdW-DF2": -0.58, "optB88-vdW": -0.76, "spread": "0.18 eV (28%)"}, "vibrations": "calculated", "desorption": {"log10_prefactor_per_second_at_400_C": 16.4, "log10_rate_constant_per_second": {"r²SCAN+rVV10": [11.5, 12.6, "at once"], "rev-vdW-DF2": [12.0, 13.1, "at once"], "optB88-vdW": [10.3, 11.7, 12.5], "spread": [1.7, 1.4, null]}}}, "fastest_reaction_by_r²SCAN+rVV10_at_400_C": {"equation": "SiMe₃(NMe₂) → C₅H₁₄NSi* + H*, by C–H scission", "doubts": ["Some of these results are doubtful; see the notes after them."], "sort": "scission of one of its C–H bonds", "lengths_at_its_top_Å": {"C–H, parting": 1.88}, "bader_charge_of_the_gas's_atoms_at_its_end_e": 0.13, "barrier_eV": {"r²SCAN+rVV10": 1.98, "rev-vdW-DF2": 1.87, "optB88-vdW": 1.96, "spread": "0.11 eV (6%)"}, "top_eV": {"r²SCAN+rVV10": 1.34, "rev-vdW-DF2": 1.29, "optB88-vdW": 1.19, "spread": "0.15 eV (11%)"}, "reaction_energy_eV": {"r²SCAN+rVV10": 1.06, "rev-vdW-DF2": 1.0, "optB88-vdW": 0.89, "spread": "0.17 eV (16%)"}, "vibrations": "calculated", "log10_prefactor_per_second_at_400_C": 12.8, "notes_on_the_results": {"doubts": ["By r²SCAN+rVV10 at 400 °C its H could return within a second, so its rate holds only if that H is carried off.", "Its reaction energy is that of a lower form of the product, to which no way was calculated."]}}, "log10_rate_of_the_fastest_reaction_per_site_per_second": {"r²SCAN+rVV10": [-11.9, -9.0, -7.1], "rev-vdW-DF2": [-11.4, -8.6, -6.8], "optB88-vdW": [-10.5, -7.9, -6.2], "spread": [1.4, 1.1, 0.9]}, "other_reactions": [{"equation": "SiMe₃(NMe₂) → SiMe₃* + NMe₂*, with further changes of bonds", "doubts": ["Some of these results are doubtful; see the notes after them."], "r²SCAN+rVV10": {"top_eV": 1.78, "reaction_energy_eV": 1.11}, "notes_on_the_results": {"doubts": ["At 400 °C its product mostly falls back.", "Bonds other than its own changed too, and the energies include that.", "Its product is a neutral SiC₃H₁₀ with no bond to the face, which could desorb. That wasn't calculated, so its rate isn't that of anything's staying, and leaves out any escape before that product falls back."]}}]}, "SiO₂": {"cell": "1.45 nm², 101 atoms before the gas, 1×1 k-points and 540 eV", "whole_molecule": {"held_by": "1 hydrogen bond between its N and the face's H", "shortest_distances_Å": {"its N to the face's H": 1.61}, "its_most_stretched_bond": "Si–N, by 3%", "bader_charge_of_the_bound_molecule_e": 0.12, "binding_energy_eV": {"r²SCAN+rVV10": -1.08, "rev-vdW-DF2": -1.06, "optB88-vdW": -1.3, "HSE06-D3(BJ)": -1.18, "ωB97M-V": -1.06, "spread": "0.24 eV (22%)"}, "vibrations": "calculated", "desorption": {"log10_prefactor_per_second_at_400_C": 18.2, "log10_rate_constant_per_second": {"r²SCAN+rVV10": [8.8, 10.9, 12.2], "rev-vdW-DF2": [9.0, 11.1, 12.4], "optB88-vdW": [6.7, 9.3, 10.9], "HSE06-D3(BJ)": [7.9, 10.2, 11.7], "ωB97M-V": [9.1, 11.1, 12.4], "spread": [2.4, 1.8, 1.5]}}}, "fastest_reaction_by_r²SCAN+rVV10_at_400_C": {"equation": "O–H* + SiMe₃(NMe₂) → O–SiMe₃* + HNMe₂", "doubts": ["Some of these results are doubtful; see the notes after them."], "sort": "exchange of its NMe₂ with the face's O–H", "lengths_at_its_top_Å": {"O–H, parting": 2.16, "H–N, forming": 1.02, "Si–O, forming": 1.93}, "barrier_eV": {"r²SCAN+rVV10": 0.45, "rev-vdW-DF2": 0.48, "optB88-vdW": 0.43, "HSE06-D3(BJ)": 0.54, "ωB97M-V": 0.38, "spread": "0.16 eV (36%)"}, "top_eV": {"r²SCAN+rVV10": -0.64, "rev-vdW-DF2": -0.59, "optB88-vdW": -0.87, "HSE06-D3(BJ)": -0.64, "ωB97M-V": -0.68, "spread": "0.28 eV (44%)"}, "reaction_energy_with_the_by_product_in_the_gas_eV": {"r²SCAN+rVV10": -0.99, "rev-vdW-DF2": -0.92, "optB88-vdW": -1.02, "HSE06-D3(BJ)": -1.01, "ωB97M-V": -1.0, "spread": "0.10 eV (10%)"}, "desorption_barrier_of_the_by_product_eV": {"r²SCAN+rVV10": 0.51, "rev-vdW-DF2": 0.47, "optB88-vdW": 0.66, "HSE06-D3(BJ)": 0.54, "ωB97M-V": 0.54, "spread": "0.19 eV (37%)"}, "vibrations": "calculated", "log10_prefactor_per_second_at_400_C": 12.1, "notes_on_the_results": {"doubts": ["An approximate top stands in for its transition state, so its rate is rough.", "Its top is a saddle that a separate search of ours found, and wasn't converged again here."]}}, "log10_rate_of_the_fastest_reaction_per_site_per_second": {"r²SCAN+rVV10": [3.3, 2.4, 1.7], "rev-vdW-DF2": [2.8, 2.0, 1.4], "optB88-vdW": [5.1, 4.1, 3.2], "HSE06-D3(BJ)": [3.3, 2.3, 1.7], "ωB97M-V": [3.7, 2.6, 2.0], "spread": [2.3, 2.1, 1.8]}}}, "inhibitor_layers": {"H-covered Co": {"no_layer": "No layer was built, since by r²SCAN+rVV10 the whole molecule leaves within a second even at 100 °C, and no reaction that was found would leave a lasting product within an hour at 1 kPa and up to 400 °C."}, "SiO₂": {"form": "a layer of SiC₃H₉ from SiMe₃(NMe₂), held by Si–O bonds, in place of some of the face's H (SiMe₃(NMe₂) + H* → SiC₃H₉* + C₂H₇N)", "molecules_in_the_cell": 4, "molecules_per_nm2": 2.8, "height_Å": 3.1, "bonds_to_the_face": {"Si–O": {"for_each_molecule": 1.0, "mean_Å": 1.67}}, "share_of_the_face_hidden_from_above": 0.79, "widest_opening_from_above_Å": 3.2, "widest_opening_with_one_missing_Å": 5.1, "face's_protons_left_in_the_cell": {"O–H": 2}, "energy_of_adding_the_first_eV": {"r²SCAN+rVV10": -1.06, "rev-vdW-DF2": -0.97, "optB88-vdW": -1.11, "HSE06-D3(BJ)": -1.12, "ωB97M-V": -1.06, "spread": "0.15 eV (14%)"}, "loss_by_heat": {"equation": "C₃H₉OSi* + H* → C₃H₁₀OSi", "doubts": ["Some of these results are doubtful; see the notes after them."], "top_eV": {"r²SCAN+rVV10": 1.49, "rev-vdW-DF2": 1.39, "optB88-vdW": 1.46, "HSE06-D3(BJ)": 1.59, "ωB97M-V": 1.52, "spread": "0.20 eV (13%)"}, "reaction_energy_with_the_by_product_in_the_gas_eV": {"r²SCAN+rVV10": 2.16, "rev-vdW-DF2": 1.95, "optB88-vdW": 2.21, "HSE06-D3(BJ)": 2.31, "ωB97M-V": 2.17, "spread": "0.36 eV (17%)"}, "vibrations": "calculated and estimated", "log10_rate_per_molecule_per_second": {"r²SCAN+rVV10": [-1.4, 2.0, 4.1], "rev-vdW-DF2": [-0.4, 2.7, 4.7], "optB88-vdW": [-1.5, 2.2, 4.3], "HSE06-D3(BJ)": [-2.5, 1.3, 3.5], "ωB97M-V": [-1.7, 1.8, 3.9], "spread": [2.1, 1.4, 1.2]}, "notes_on_the_results": {"doubts": ["Its top has no imaginary vibration among the atoms that were moved, so it's very flat, or needs more of the face to move.", "A path with a saddle 0.28 eV lower was passed over, for its poorer product or its other stages.", "The step C₃H₉OSi* + H* → C₃H₁₀OSi uses up a cell's 2 remaining acidic H, so by itself it can take at most 2 of its 4 molecules, and only thins the layer.", "The layer is crowded, in that its weakest molecule gains 0.4 eV less than a lone one in r²SCAN+rVV10. Any one molecule's loss can relieve that, so a fast loss may only thin the layer."]}}, "loss_by_H₂": {"equation": "C₃H₉Si* + H₂ → C₃H₁₀Si + H*", "doubts": ["Some of these results are doubtful; see the notes after them."], "top_eV": {"r²SCAN+rVV10": 2.46, "rev-vdW-DF2": 2.38, "optB88-vdW": 2.44, "HSE06-D3(BJ)": 2.45, "ωB97M-V": 2.59, "spread": "0.21 eV (9%)"}, "reaction_energy_with_the_by_product_in_the_gas_eV": {"rev-vdW-DF2": 1.13, "optB88-vdW": 1.4, "HSE06-D3(BJ)": 1.21, "ωB97M-V": 1.29}, "vibrations": "calculated", "log10_rate_per_molecule_per_second": {"rev-vdW-DF2": [-19.4, -14.2, -10.9], "optB88-vdW": [-20.0, -14.7, -11.3], "HSE06-D3(BJ)": [-14.7, -11.3], "ωB97M-V": [-21.4, -15.8, -12.2]}, "notes_on_the_results": {"doubts": ["The layer is crowded, in that its weakest molecule gains 0.4 eV less than a lone one in r²SCAN+rVV10. Any one molecule's loss can relieve that, so a fast loss may only thin the layer."]}}}}, "precursor_on_a_full_layer": {"SiO₂": {"note": "These take the layer as given, though r²SCAN+rVV10 doesn't show it to stay at 400 or 550 °C.", "cell": "1.45 nm², with 149 atoms in the slab and its layer, 1×1 k-points and a cutoff of 540 eV", "not_searched": ["The clean face's reaction MoCl₅ → MoCl₄* + Cl* wasn't searched here."], "whole_molecule": {"held_by": "no bond or hydrogen bond, going by distances", "shortest_distances_Å": {"its Cl to an inhibitor's H": 2.87}, "height_of_its_Mo_above_the_undisturbed_layer's_highest_heavy_atom_Å": 1.3, "bader_charge_of_the_bound_molecule_e": -0.01, "binding_energy_eV": {"r²SCAN+rVV10": -0.56, "rev-vdW-DF2": -0.51, "optB88-vdW": -0.76, "HSE06-D3(BJ)": -0.73, "spread": "0.25 eV (45%)"}, "vibrations": "estimated", "desorption": {"log10_rate_constant_per_second": {"r²SCAN+rVV10": [12.5, "at once", "at once"], "rev-vdW-DF2": [13.0, "at once", "at once"], "optB88-vdW": [10.6, 12.0, 12.8], "HSE06-D3(BJ)": [10.9, 12.2, 12.9], "spread": [2.4, null, null]}}}, "fastest_reaction_by_r²SCAN+rVV10_at_400_C": {"equation": "O–[C₃H₉Si]* + MoCl₅ → O–MoCl₄* + [C₃H₉Si]Cl, where the inhibitor's group is in square brackets", "sort": "an attack across the Si–O bond that anchors the inhibitor", "lengths_at_its_top_Å": {"Si–O, parting": 2.84, "Si–Cl, forming": 3.61, "Mo–O, forming": 1.97}, "barrier_eV": {"r²SCAN+rVV10": 1.67, "rev-vdW-DF2": 1.73, "optB88-vdW": 1.61, "HSE06-D3(BJ)": 1.74, "spread": "0.13 eV (8%)"}, "top_eV": {"r²SCAN+rVV10": 1.11, "rev-vdW-DF2": 1.22, "optB88-vdW": 0.86, "HSE06-D3(BJ)": 1.01, "spread": "0.36 eV (32%)"}, "reaction_energy_with_the_by_product_in_the_gas_eV": {"r²SCAN+rVV10": 0.11, "rev-vdW-DF2": 0.23, "optB88-vdW": 0.24, "HSE06-D3(BJ)": 0.0, "spread": "0.24 eV (218%)"}, "desorption_barrier_of_the_by_product_eV": {"r²SCAN+rVV10": 0.28, "rev-vdW-DF2": 0.19, "optB88-vdW": 0.57, "HSE06-D3(BJ)": 0.31, "spread": "0.38 eV (136%)"}, "vibrations": "estimated", "log10_prefactor_per_second_at_400_C": 12.2}, "log10_rate_of_the_fastest_reaction_per_site_per_second": {"r²SCAN+rVV10": [-12.0, -9.5, -7.8], "rev-vdW-DF2": [-13.1, -10.3, -8.5], "optB88-vdW": [-9.6, -7.6, -6.3], "HSE06-D3(BJ)": [-11.1, -8.7, -7.2], "spread": [3.5, 2.7, 2.2]}, "other_reactions": [{"equation": "O–H* + MoCl₅ → O–MoCl₄* + HCl", "doubts": ["Some of these results are doubtful; see the notes after them."], "r²SCAN+rVV10": {"top_eV": 1.68, "reaction_energy_with_the_by_product_in_the_gas_eV": 0.57}, "notes_on_the_results": {"doubts": ["Its saddle wasn't followed down to the reactants and the products."]}}]}}, "precursor_on_a_layer_with_one_molecule_missing": {"SiO₂": {"note": "These take the layer as given, though r²SCAN+rVV10 doesn't show it to stay at 400 or 550 °C.", "cell": "1.45 nm², with 137 atoms in the slab and its layer, 1×1 k-points and a cutoff of 540 eV", "not_searched": ["The clean face's reaction MoCl₅ → MoCl₄* + Cl* wasn't searched here."], "whole_molecule": {"held_by": "no bond or hydrogen bond, going by distances", "shortest_distances_Å": {"its Cl to the face's Si": 3.53}, "height_of_its_Mo_above_the_undisturbed_layer's_highest_heavy_atom_Å": 0.4, "bader_charge_of_the_bound_molecule_e": 0.0, "binding_energy_eV": {"r²SCAN+rVV10": -0.66, "rev-vdW-DF2": -0.58, "optB88-vdW": -0.86, "HSE06-D3(BJ)": -0.81, "spread": "0.28 eV (42%)"}, "vibrations": "estimated", "desorption": {"log10_prefactor_per_second_at_400_C": 16.5, "log10_rate_constant_per_second": {"r²SCAN+rVV10": [11.6, 12.7, "at once"], "rev-vdW-DF2": [12.4, "at once", "at once"], "optB88-vdW": [9.6, 11.2, 12.2], "HSE06-D3(BJ)": [10.1, 11.6, 12.5], "spread": [2.8, null, null]}}}, "fastest_reaction_by_r²SCAN+rVV10_at_400_C": {"equation": "O–H* + MoCl₅ → O–MoCl₄* + HCl", "sort": "exchange of its Cl with the face's O–H", "lengths_at_its_top_Å": {"O–H, parting": 1.31, "H–Cl, forming": 1.47, "Mo–O, forming": 1.99}, "barrier_eV": {"r²SCAN+rVV10": 0.84, "rev-vdW-DF2": 0.98, "optB88-vdW": 0.98, "HSE06-D3(BJ)": 1.0, "spread": "0.16 eV (19%)"}, "top_eV": {"r²SCAN+rVV10": 0.18, "rev-vdW-DF2": 0.41, "optB88-vdW": 0.12, "HSE06-D3(BJ)": 0.19, "spread": "0.29 eV (161%)"}, "reaction_energy_with_the_by_product_in_the_gas_eV": {"r²SCAN+rVV10": 0.12, "rev-vdW-DF2": 0.32, "optB88-vdW": 0.11, "HSE06-D3(BJ)": 0.03, "spread": "0.29 eV (242%)"}, "vibrations": "calculated and from the clean face and estimated", "log10_prefactor_per_second_at_400_C": 12.1, "notes_on_the_results": {"doubts": ["In DFT its products didn't keep the equation's bonds while they lay together on the surface, so only their energy apart is given."]}}, "log10_rate_of_the_fastest_reaction_per_site_per_second": {"r²SCAN+rVV10": [-2.1, -1.8, -1.5], "rev-vdW-DF2": [-4.3, -3.5, -3.0], "optB88-vdW": [-1.5, -1.3, -1.2], "HSE06-D3(BJ)": [-2.2, -1.9, -1.6], "spread": [2.8, 2.2, 1.8]}, "other_reactions": [{"equation": "O–[C₃H₉Si]* + MoCl₅ → O–MoCl₄* + [C₃H₉Si]Cl, where the inhibitor's group is in square brackets", "doubts": ["Some of these results are doubtful; see the notes after them."], "r²SCAN+rVV10": {"top_eV": 1.19, "reaction_energy_with_the_by_product_in_the_gas_eV": -0.05}, "notes_on_the_results": {"doubts": ["Its saddle wasn't followed down to the reactants and the products."]}}]}}, "comparison": {"about": "These are calculated steps on ideal slabs, and no forecast of whether or where a film grows, even where the methods agree. A rule that we built on such steps called 22 of 50 published cases of selective deposition rightly (44%), where always saying “no selectivity” gets 25. What follows comes from the same states as the rates above. The precursor's uptake is how often an empty site gains it for at least a second. Where the bound molecule stays that long, every collision is assumed to count, less any that a calculated saddle before that state turns back. Otherwise it's the collisions times the chance of its likeliest reaction that leaves its central atom there. It has a range where a product can fall back or carry that atom off, or where the whole molecule, if it ignored its neighbours, would fill most sites but leaves within a second, as the further step that uses that state up takes a second or no time. Where r²SCAN+rVV10 has a by-product leave within that second, its calculated exit is the further step, and gives no range. By our own criterion the inhibitor stays where a lone molecule takes the layer's form within 100 s at 100 Pa, and then can't return to the gas within a second. A form that loses an H to a metal, or an acidic one to a bare metallic nitride's N or a metal's adsorbed O (whose hop to the metal is assumed), stays instead unless it's over 0.2 eV uphill in free energy, with that H adsorbed or gone as H₂ at 0.1 Pa, and always where we lack the H's energy. The layer is then taken to be complete, unless heat removes one of its molecules, or takes one over the top of a scission on a metal (other than a β hydrogen's), within a second, which may only thin it, and the precursor then has no rate. Nor has it where a form that wouldn't last crosses such a top, or loses one of two fragments other than H, sooner than it returns to the gas. Otherwise, where no form stays the surface is taken to be clean, though a few molecules may still break there, and where only another form does, whose layer wasn't calculated, the precursor has no rate. A layer is full by our own cut-off on what a further molecule gains, and a missing molecule's site is as it was before the inhibitor came. Further bonds, cross-links and reactions of a molecule's leftover ligands are left out, and only a few sorts of loss were searched. A form that has given off a by-product is assumed not to return, though on a hydroxylated oxide it might, by taking a neighbouring OH's proton.", "the_inhibitor's_fate": {"H-covered Co": {"r²SCAN+rVV10": ["doesn't stay", "doesn't stay", "doesn't stay"], "rev-vdW-DF2": ["doesn't stay", "doesn't stay", "doesn't stay"], "optB88-vdW": ["doesn't stay", "doesn't stay", "doesn't stay"]}, "SiO₂": {"r²SCAN+rVV10": ["stays", "is thinned by heat", "is thinned by heat"], "rev-vdW-DF2": ["stays", "is thinned by heat", "is thinned by heat"], "optB88-vdW": ["stays", "is thinned by heat", "is thinned by heat"], "HSE06-D3(BJ)": ["stays", "is thinned by heat", "is thinned by heat"], "ωB97M-V": ["stays", "is thinned by heat", "is thinned by heat"]}}, "at_400_C": {"the inhibitor": "By r²SCAN+rVV10, on H-covered Co the inhibitor doesn't stay, and on SiO₂ it is thinned by heat. On SiO₂ the inhibitor's own barrier is rough, as its top is no saddle. On SiO₂ heat removes a better-held molecule of the layer in very roughly 10^-2 s (C₃H₉OSi* + H* → C₃H₁₀OSi, +2.2 eV), but that uses up the acidic H, and so only thins it. What that leaves can differ from the calculated gap.", "without the inhibitor": "By r²SCAN+rVV10, on H-covered Co the precursor soon desorbs, and has no reaction, as far as our few DFT runs show, that leaves its central atom there. On H-covered Co every H is taken to stay, but some may leave as H₂ at this temperature, and the uptake at the freed atoms, which is left out, could be far faster and so overturn any lead of the other face's. On SiO₂ the precursor is taken up by reacting (O–H* + MoCl₅ → O–MoCl₄* + HCl), at about 10^2 s⁻¹. On SiO₂ that reaction may have an easier way than the one that is given, so the rate may be too low."}}}